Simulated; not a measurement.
{"formula": "Mg2TeSe", "space_group": "Cm", "property": "point defect", "of": {"defect": "F on Te's site", "site": ["Te", "2a", 0.4294, 0, 0.7971]}, "method": {"name": "HSE06 supercell at one k-point, with the atoms held where r²SCAN+rVV10 left them after a search in PBEsol, and corrected for its size", "program": "VASP 6.6.1, with our DFT code for the band gap and the permittivities, and pydefect 0.10.1 for the correction"}, "notes": ["Charges from +1 to −1 were calculated, in a supercell of 48 atoms whose images lie 11.5 Å apart. There, at one mean-value k-point, away from Γ, VASP relaxed twelve defect structures with PBEsol, and then, with r²SCAN+rVV10, the best at each charge that the defect held. A relaxation stops, often at its first step in the second functional, once it is predicted to gain under 4 meV more in the first or 8 meV in the second, and that gain is counted. One that runs out of steps may have up to 50 meV left. The size correction (after Kumagai and Oba) uses a static permittivity of 7.0 to 7.1 by axis. Of two sites it is on the one that is lowest at a charge of +1, by 0.03 eV in PBEsol. Its other charges were started only there, and on another site its levels may differ.", "Only the nearest neighbours are listed, so longer bonds may be left out.", "The remaining notes are on the crystal's structure and ground state.", "The gap in r²SCAN+rVV10 is typically 20 to 30% too narrow, by our tests.", "With spin–orbit coupling a gap in r²SCAN+rVV10 is usually too narrow, so it needn't be nearer the real one than the gap without."], "caution": "Some of these results are doubtful; see the notes after them.", "values": {"host_band_gap_eV": 3.01, "stable_charges": [1, 0, -1], "transition_levels": [{"charges": "+1/0", "above_valence_band_eV": 2.46, "below_conduction_band_eV": 0.55}, {"charges": "0/-1", "above_valence_band_eV": 2.48, "below_conduction_band_eV": 0.53}]}, "structure": {"cell": {"a": 14.476, "b": 4.377, "c": 7.567, "beta": 100.3}, "sites": [["Mg", "2a", 0, 0, 0], ["Mg", "2a", 0.2345, 0, 0.7426], ["Mg", "2a", 0.4795, 0, 0.4596], ["Mg", "2a", 0.7451, 0, 0.2121], ["Te", "2a", 0.4294, 0, 0.7971], ["Te", "2a", 0.6741, 0, 0.5307], ["Se", "2a", 0.1814, 0, 0.0488], ["Se", "2a", 0.9257, 0, 0.2862]], "relaxed_in": "r²SCAN+rVV10", "starting_structure": "a calculated one from the Alexandria database"}, "ground_state": {"method": "r²SCAN+rVV10", "program": "our DFT code", "energy_above_hull_meV_per_atom": 26, "magnetic_order": "none"}, "notes_on_the_results": {"notes": ["VASP then ran HSE06 on three of the defect's structures and on the perfect cell, with the atoms held. Those are the states that were stable in r²SCAN or might become so, and the hybrid hasn't tested any other charge. The valence-band top is the perfect cell's highest level, moved by r²SCAN's step from its k-point to the true top, and the gap of 3.0 eV is HSE06's by our DFT code. These values leave out spin–orbit coupling, which narrows the ground state's gap by 0.10 eV.", "As the Fermi level rises through the gap, the defect's charge goes from +1 to 0, then −1. (+1/0) lies 2.46 eV above the valence-band top and 0.55 eV below the conduction-band bottom. (0/−1) lies 2.48 eV above the valence-band top and 0.53 eV below the conduction-band bottom.", "Counting from the valence-band top, the study from r²SCAN+rVV10's energies, in the same gap, has (+1/0) at 2.29 eV; (0/−1) at 2.52 eV.", "At a charge of +1, it has 2 Mg at 1.92 Å, where Te had 4 Mg at 2.77 Å (of which 2 Mg are now 4.15 to 4.33 Å away), and lies 1.1 Å off the site, and one Mg atom has moved 0.8 Å away from the defect's site. At a charge of 0, with one unpaired electron and 40% of the atoms' spin on two Mg, it has 2 Mg at 1.91 Å, where Te had 4 Mg at 2.77 Å (of which 2 Mg are now 3.50 to 3.57 Å away), and lies 1.3 Å off the site. At a charge of −1, it has 2 Mg at 1.87 to 1.91 Å, where Te had 4 Mg at 2.77 Å (of which 2 Mg are now 3.46 Å away), and lies 1.5 Å off the site, and 3 Mg atoms have moved 0.6 to 0.7 Å towards the defect's site.", "The charge 0 is stable by only 0.01 eV, which is within this method's error, so it may not be stable at all. HSE06 often makes so wide a gap too narrow, by a few tenths of an eV or, in the widest, by over 2 eV, so levels may lie further from one edge or both than is given, and one just inside the true gap may be missed.", "Another form of this crystal is 3 meV per atom lower, so this one may be unstable to a distortion that this supercell can't hold."], "on_the_method": {"known_error": "Twenty donors' levels were 0.13 eV from measured ones on average, but the eight deeper than 0.1 eV were 0.3 off and the worst 1.2."}}, "run_times": {"this_property": ["Our DFT code, r²SCAN single point, 2 runs (8 atoms): 9 s (48 k-points) and 21 s (160 k-points) on 4 vCPUs (AMD EPYC).", "Our DFT code, r²SCAN single point with band energies, 3 runs (8 atoms, 48 k-points): from 12 s (bands at 16 k-points) to 26 s (bands at 97 k-points) on 4 vCPUs (AMD EPYC), summing to 50 s.", "Our DFT code, HSE06 single point with band energies (8 atoms, 48 k-points, bands at 1 k-point): 46 s on 16 vCPUs (AMD EPYC).", "Our DFT code, r²SCAN single point with band energies (8 atoms, 80 k-points, bands at 4 k-points): 24 s on 4 vCPUs (Intel Xeon).", "Our DFT code, r²SCAN DFPT Γ-point phonons, permittivity and Born charges with their ground state (8 atoms, 72 k-points, further k-points of its own for the field's response): 55 s on 16 vCPUs (Intel Xeon).", "pydefect, finite-size charge corrections, 13 runs: 2 to 3 s each on 4 vCPUs (AMD EPYC), summing to 28 s.", "Its runs, timed or not, include those on the perfect crystal, and the semilocal search for the defect's structures."]}}